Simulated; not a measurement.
{"material": "NiAl on 3C-SiC(001)", "family": "contacts to silicon carbide", "design": {"semiconductor": "3C-SiC", "face": "(001)", "contact": "NiAl"}, "name": "NiAl on 3C-SiC(001)", "semiconductor": "3C-SiC", "semiconductor_face": "(001)", "contact": "NiAl", "contact_structure": "CsCl type", "contact_space_group": "Pm-3m", "spin": "none, so any magnetic order is left out", "terminating_element": null, "segregated_element": null, "method": "Periodic cells of alternating semiconductor and contact, each with two interfaces and its own orientation of the contact, which takes the strain. The learned potential PET-MAD chose each cell's endings and arrangement. Our DFT code then relaxed all but the semiconductor's middle in r²SCAN (PAW, 480 eV). A barrier joins r²SCAN's Fermi level to the bulk's HSE06 band edges through the electrostatic potential in that middle, with spin–orbit coupling in the valence edge. It and the interface energy are means of the cell's two interfaces. The interface energy is against the bulk semiconductor and the strained contact, whose strain energy is the learned potential's, at the chemical potentials given, which are in the middle of any range that is left free, and against the pure element for any added atoms. That with no reservoir has each cell at the potentials that favour it least, of those that the two crystals allow. A relaxation has settled once its forces are under 0.12 eV/Å and the next step promises under 0.03 eV, or once they are under 0.35 eV/Å and two steps have gained under 0.03 eV.", "check_against_measurements": {"summary": "This method failed its comparison with measurements on such contacts. Against 8 published barriers of cleanly laid or reacted contacts on bare 6H-SiC, it was 0.39 eV off (root mean square), and 0.18 eV too high on average. Seven more, on oxygen-covered 3C-SiC, were 0.71 eV too low. Over all 15, the difference between two contacts was 0.51 eV off, which is worse than the 0.41 eV of predicting none, and had the right sign in only 12 of 23 pairs that differ by 0.2 eV or more. Most compounds, and interface energies, are unchecked. The calculated gaps are 0.11 to 0.14 eV under the measured ones in Hara's thesis (Kyoto University). So these values are this method's, and aren't known to be a real contact's.", "properties": {}}, "notes": ["every interface is clean and at 0 K; the search lets the outer 3 to 4 Å of each crystal mix, which for a reactive metal can take up most or all of the contact, as that may be only 11 Å thick", "the search is short and can miss the lowest arrangement, and the barriers have no image lowering or band bending", "the k-mesh is shifted to leave out the zone's centre, so states at a band's very edge aren't sampled; a negative barrier means that the Fermi level lies in the band, and its size is rough", "VASP supplied the band edges' small steps from the k-mesh to the true extrema, and the spin–orbit shift"], "electron_barrier_eV": 0.58, "hole_barrier_eV": 1.64, "hse06_band_gap_eV": 2.22, "interface_energy_J_per_m2": 2.27, "interface_energy_with_no_reservoir_J_per_m2": 2.98, "values_are": "means over the cells", "cells_without_a_result": 0, "barrier_standard_error_eV": 0.16, "barrier_standard_error_is": "from the 0.27 eV by which such a contact's cells usually scatter", "chemical_potentials_against_the_elements_eV": {"Si": -0.36, "C": -0.36, "Ni": -0.68, "Al": -0.68}, "cells": [{"contact_face": "(110)", "contact_strains_percent": [2.0, -3.8], "area_angstrom2": 56.9, "formula": "C54Al35Ni34Si60", "electron_barrier_eV": 0.41, "hole_barrier_eV": 1.81, "interface_energy_J_per_m2": 2.02, "k_mesh": [4, 4, 1], "largest_force_eV_per_angstrom": 0.059, "relaxation_settled": true, "thickest_mixed_layer_angstrom": 0.0, "contact_atoms": 69, "contact_atoms_over_3.6_angstrom_from_the_semiconductors": 50, "structure_from_the_learned_potential": {"lattice_angstrom": [[3.079, 6.157, 0.0], [-6.157, 6.157, 0.0], [-1.317, 2.481, 36.148]], "species": ["Al", "Al", "Al", "Al", "Al", "Ni", "Ni", "Ni", "Ni", "Ni", "Al", "Ni", "Ni", "Al", "Al", "Al", "Al", "Ni", "Ni", "Si", "Si", "Si", "Si", "Si", "Si", "C", "C", "C", "C", "C", "C", "Si", "Si", "Si", "Si", "Si", "Si", "C", "C", "C", "C", "C", "C", "Si", "Si", "Si", "Si", "Si", "Si", "C", "C", "C", "C", "C", "C", "Si", "Si", "Si", "Si", "Si", "Si", "C", "C", "C", "C", "C", "C", "Si", "Si", "Si", "Si", "Si", "Si", "C", "C", "C", "C", "C", "C", "Si", "Si", "Si", "Si", "Si", "Si", "C", "C", "C", "C", "C", "C", "Si", "Si", "Si", "Si", "Si", "Si", "C", "C", "C", "C", "C", "C", "Si", "Si", "Si", "Si", "Si", "Si", "C", "C", "C", "C", "C", "C", "Si", "Si", "Si", "Si", "Si", "Si", "C", "C", "C", "C", "C", "C", "Si", "Si", "Si", "Si", "Si", "Si", "Ni", "Ni", "Al", "Al", "Al", "Al", "Ni", "Ni", "Ni", "Al", "Ni", "Ni", "Ni", "Ni", "Ni", "Al", "Al", "Al", "Al", "Al", "Ni", "Al", "Ni", "Al", "Ni", "Al", "Ni", "Al", "Ni", "Al", "Ni", "Al", "Ni", "Al", "Ni", "Al", "Ni", "Al", "Ni", "Al", "Ni", "Al", "Ni", "Al", "Ni", "Al", "Ni", "Al", "Ni", "Al"], "cartesian_positions_angstrom": [[3.077, 6.168, -14.53], [-3.694, 7.391, -14.514], [0.611, 4.944, -14.511], [-1.853, 3.705, -14.391], [-1.232, 8.626, -14.392], [-3.357, 9.841, -14.577], [0.277, 2.496, -14.572], [0.928, 7.412, -14.449], [-4.01, 4.921, -14.449], [-1.543, 6.165, -14.369], [1.541, 3.087, -12.646], [-4.943, 6.799, -12.52], [1.862, 5.534, -12.516], [-0.842, 1.921, -12.463], [-2.239, 10.414, -12.464], [-0.276, 6.939, -12.411], [-2.804, 5.387, -12.404], [-0.438, 4.495, -12.2], [-2.638, 7.828, -12.199], [-4.346, 7.664, -10.472], [1.268, 4.659, -10.472], [-4.27, 4.627, -10.298], [1.192, 7.696, -10.3], [-1.466, 7.716, -10.274], [-1.616, 4.605, -10.276], [1.539, 3.084, -9.392], [1.486, 6.137, -9.287], [-4.567, 6.187, -9.288], [-1.586, 3.055, -9.212], [-1.494, 9.268, -9.213], [-1.539, 6.161, -9.197], [3.078, 6.16, -8.24], [-3.088, 9.271, -8.217], [0.008, 3.05, -8.217], [-3.07, 6.18, -8.13], [-0.009, 6.141, -8.13], [-3.079, 3.082, -8.092], [0.006, 1.525, -7.119], [-3.085, 10.795, -7.119], [-3.088, 7.737, -7.091], [0.007, 4.584, -7.091], [0.0, 7.684, -7.047], [-3.081, 4.637, -7.047], [-4.623, 7.703, -5.999], [1.543, 4.615, -6.0], [-1.527, 1.532, -5.99], [-1.552, 10.786, -5.989], [-1.532, 4.613, -5.98], [-1.548, 7.705, -5.98], [-1.535, 3.072, -4.9], [-1.54, 6.159, -4.9], [-1.544, 9.245, -4.9], [-4.622, 6.165, -4.904], [1.539, 3.08, -4.906], [1.543, 6.152, -4.904], [3.079, 6.157, -3.81], [0.0, 3.079, -3.81], [0.0, 6.157, -3.81], [0.0, 9.236, -3.81], [-3.079, 6.157, -3.81], [-3.079, 9.236, -3.81], [0.0, 1.539, -2.721], [0.0, 4.618, -2.721], [0.0, 7.696, -2.721], [-3.079, 4.618, -2.721], [-3.079, 7.696, -2.721], [-3.079, 10.775, -2.721], [-1.539, 10.775, -1.633], [-4.618, 7.696, -1.633], [1.539, 4.618, -1.633], [1.539, 7.696, -1.633], [-1.539, 4.618, -1.633], [-1.539, 7.696, -1.633], [-4.618, 6.157, -0.544], [1.539, 3.079, -0.544], [1.539, 6.157, -0.544], [-1.539, 3.079, -0.544], [-1.539, 6.157, -0.544], [-1.539, 9.236, -0.544], [0.0, 9.236, 0.544], [-3.079, 6.157, 0.544], [-3.079, 9.236, 0.544], [3.079, 6.157, 0.544], [0.0, 3.079, 0.544], [0.0, 6.157, 0.544], [-3.079, 4.618, 1.633], [-3.079, 7.696, 1.633], [-3.079, 10.775, 1.633], [0.0, 1.539, 1.633], [0.0, 4.618, 1.633], [0.0, 7.696, 1.633], [1.539, 7.696, 2.721], [-1.539, 4.618, 2.721], [-1.539, 7.696, 2.721], [-1.539, 10.775, 2.721], [-4.618, 7.696, 2.721], [1.539, 4.618, 2.721], [-1.539, 3.079, 3.81], [-1.539, 6.157, 3.81], [-1.539, 9.236, 3.81], [-4.618, 6.157, 3.81], [1.539, 3.079, 3.81], [1.539, 6.157, 3.81], [3.082, 6.15, 4.893], [0.002, 3.075, 4.893], [-0.002, 6.163, 4.893], [-0.0, 9.236, 4.9], [-3.079, 6.157, 4.898], [-3.08, 9.231, 4.901], [-0.008, 4.624, 5.973], [0.019, 1.528, 5.982], [-3.067, 4.62, 5.997], [-3.092, 7.691, 6.002], [-3.076, 10.771, 5.998], [-0.01, 7.698, 6.003], [-1.515, 1.536, 7.05], [1.516, 4.619, 7.057], [-4.601, 4.614, 7.081], [-1.566, 7.694, 7.094], [-1.523, 4.638, 7.082], [-4.622, 7.666, 7.106], [1.537, 6.161, 8.128], [-1.495, 3.079, 8.129], [1.495, 3.069, 8.155], [-1.554, 9.235, 8.183], [-1.555, 6.17, 8.208], [-4.587, 6.123, 8.223], [0.039, 9.149, 9.202], [-3.129, 9.493, 9.208], [0.024, 6.463, 9.213], [-3.102, 11.988, 9.221], [-0.012, 3.097, 9.265], [-3.061, 5.999, 9.388], [0.293, 7.893, 11.069], [-3.534, 10.606, 11.152], [-2.275, 4.257, 11.358], [-4.058, 8.12, 11.388], [-0.425, 0.767, 11.393], [0.252, 5.448, 11.409], [-2.054, 6.744, 11.415], [-0.072, 3.108, 11.446], [-4.337, 5.649, 11.474], [-1.619, 9.243, 11.53], [1.453, 6.192, 13.422], [-1.012, 4.895, 13.389], [-5.327, 7.476, 13.41], [-3.48, 3.738, 13.509], [-2.845, 8.637, 13.529], [-0.71, 7.385, 13.408], [-2.545, 11.141, 13.439], [-1.362, 2.476, 13.423], [1.193, 3.742, 13.432], [-3.167, 6.189, 13.5], [-4.398, 5.572, 15.536], [-1.628, 9.265, 15.536], [-0.085, 3.112, 15.494], [-0.392, 0.654, 15.478], [-1.933, 6.8, 15.522], [-2.237, 4.338, 15.509], [-3.773, 10.504, 15.49], [-4.094, 8.036, 15.525], [0.518, 8.028, 15.471], [0.218, 5.566, 15.466], [-5.319, 7.424, 17.548], [-2.548, 11.116, 17.579], [-1.009, 4.956, 17.526], [-1.32, 2.492, 17.533], [-2.86, 8.654, 17.601], [-3.172, 6.185, 17.584], [1.452, 6.191, 17.518], [1.151, 3.729, 17.55], [-3.477, 3.712, 17.57], [-0.708, 7.416, 17.558], [-0.072, 3.089, 19.586], [-0.386, 0.649, 19.576], [-1.942, 6.787, 19.634], [-2.25, 4.336, 19.583], [-3.775, 10.509, 19.63], [-4.08, 8.031, 19.646], [0.515, 8.055, 19.59], [0.222, 5.572, 19.565], [-4.398, 5.57, 19.674], [-1.64, 9.265, 19.651]]}, "structure_relaxed_in_r2scan": {"lattice_angstrom": [[3.079, 6.157, 0.0], [-6.157, 6.157, 0.0], [-1.301, 2.467, 36.183]], "species": ["Al", "Al", "Al", "Al", "Al", "Ni", "Ni", "Ni", "Ni", "Ni", "Al", "Ni", "Ni", "Al", "Al", "Al", "Al", "Ni", "Ni", "Si", "Si", "Si", "Si", "Si", "Si", "C", "C", "C", "C", "C", "C", "Si", "Si", "Si", "Si", "Si", "Si", "C", "C", "C", "C", "C", "C", "Si", "Si", "Si", "Si", "Si", "Si", "C", "C", "C", "C", "C", "C", "Si", "Si", "Si", "Si", "Si", "Si", "C", "C", "C", "C", "C", "C", "Si", "Si", "Si", "Si", "Si", "Si", "C", "C", "C", "C", "C", "C", "Si", "Si", "Si", "Si", "Si", "Si", "C", "C", "C", "C", "C", "C", "Si", "Si", "Si", "Si", "Si", "Si", "C", "C", "C", "C", "C", "C", "Si", "Si", "Si", "Si", "Si", "Si", "C", "C", "C", "C", "C", "C", "Si", "Si", "Si", "Si", "Si", "Si", "C", "C", "C", "C", "C", "C", "Si", "Si", "Si", "Si", "Si", "Si", "Ni", "Ni", "Al", "Al", "Al", "Al", "Ni", "Ni", "Ni", "Al", "Ni", "Ni", "Ni", "Ni", "Ni", "Al", "Al", "Al", "Al", "Al", "Ni", "Al", "Ni", "Al", "Ni", "Al", "Ni", "Al", "Ni", "Al", "Ni", "Al", "Ni", "Al", "Ni", "Al", "Ni", "Al", "Ni", "Al", "Ni", "Al", "Ni", "Al", "Ni", "Al", "Ni", "Al", "Ni", "Al"], "cartesian_positions_angstrom": [[3.076, 6.171, -14.531], [-3.678, 7.394, -14.516], [0.593, 4.941, -14.518], [-1.854, 3.704, -14.384], [-1.239, 8.628, -14.386], [-3.375, 9.859, -14.59], [0.294, 2.479, -14.575], [0.924, 7.412, -14.463], [-4.015, 4.926, -14.456], [-1.544, 6.162, -14.349], [1.546, 3.084, -12.634], [-4.932, 6.814, -12.544], [1.847, 5.518, -12.539], [-0.841, 1.91, -12.468], [-2.241, 10.419, -12.467], [-0.283, 6.943, -12.406], [-2.802, 5.389, -12.402], [-0.448, 4.501, -12.2], [-2.628, 7.823, -12.195], [-4.341, 7.645, -10.474], [1.26, 4.667, -10.472], [-4.309, 4.61, -10.289], [1.225, 7.707, -10.291], [-1.465, 7.707, -10.268], [-1.616, 4.61, -10.271], [1.538, 3.078, -9.395], [1.49, 6.14, -9.282], [-4.566, 6.175, -9.277], [-1.592, 3.064, -9.199], [-1.487, 9.252, -9.197], [-1.539, 6.158, -9.178], [3.079, 6.157, -8.238], [-3.088, 9.266, -8.218], [0.008, 3.05, -8.218], [-3.072, 6.175, -8.124], [-0.006, 6.14, -8.126], [-3.078, 3.08, -8.08], [0.004, 1.526, -7.113], [-3.082, 10.789, -7.112], [-3.086, 7.732, -7.083], [0.008, 4.584, -7.083], [0.002, 7.682, -7.036], [-3.08, 4.633, -7.035], [-4.623, 7.702, -6.0], [1.545, 4.613, -6.0], [-1.526, 1.531, -5.987], [-1.552, 10.784, -5.987], [-1.531, 4.611, -5.979], [-1.548, 7.704, -5.979], [-1.534, 3.072, -4.895], [-1.539, 6.157, -4.896], [-1.544, 9.242, -4.895], [-4.623, 6.165, -4.9], [1.539, 3.079, -4.902], [1.544, 6.15, -4.9], [3.079, 6.157, -3.81], [0.0, 3.079, -3.81], [0.0, 6.157, -3.81], [0.0, 9.236, -3.81], [-3.079, 6.157, -3.81], [-3.079, 9.236, -3.81], [0.0, 1.539, -2.721], [0.0, 4.618, -2.721], [0.0, 7.696, -2.721], [-3.079, 4.618, -2.721], [-3.079, 7.696, -2.721], [-3.079, 10.775, -2.721], [-1.539, 10.775, -1.633], [-4.618, 7.696, -1.633], [1.539, 4.618, -1.633], [1.539, 7.696, -1.633], [-1.539, 4.618, -1.633], [-1.539, 7.696, -1.633], [-4.618, 6.157, -0.544], [1.539, 3.079, -0.544], [1.539, 6.157, -0.544], [-1.539, 3.079, -0.544], [-1.539, 6.157, -0.544], [-1.539, 9.236, -0.544], [0.0, 9.236, 0.544], [-3.079, 6.157, 0.544], [-3.079, 9.236, 0.544], [3.079, 6.157, 0.544], [0.0, 3.079, 0.544], [0.0, 6.157, 0.544], [-3.079, 4.618, 1.633], [-3.079, 7.696, 1.633], [-3.079, 10.775, 1.633], [0.0, 1.539, 1.633], [0.0, 4.618, 1.633], [0.0, 7.696, 1.633], [1.539, 7.696, 2.721], [-1.539, 4.618, 2.721], [-1.539, 7.696, 2.721], [-1.539, 10.775, 2.721], [-4.618, 7.696, 2.721], [1.539, 4.618, 2.721], [-1.539, 3.079, 3.81], [-1.539, 6.157, 3.81], [-1.539, 9.236, 3.81], [-4.618, 6.157, 3.81], [1.539, 3.079, 3.81], [1.539, 6.157, 3.81], [3.081, 6.152, 4.895], [0.001, 3.078, 4.893], [-0.004, 6.166, 4.894], [-0.001, 9.238, 4.903], [-3.08, 6.159, 4.9], [-3.08, 9.235, 4.904], [-0.014, 4.626, 5.966], [0.016, 1.531, 5.973], [-3.07, 4.624, 5.992], [-3.093, 7.695, 5.997], [-3.075, 10.775, 5.996], [-0.012, 7.701, 5.999], [-1.514, 1.538, 7.045], [1.509, 4.625, 7.048], [-4.599, 4.621, 7.084], [-1.57, 7.701, 7.095], [-1.529, 4.64, 7.082], [-4.626, 7.676, 7.102], [1.532, 6.163, 8.107], [-1.502, 3.084, 8.124], [1.487, 3.078, 8.144], [-1.548, 9.246, 8.177], [-1.564, 6.176, 8.21], [-4.59, 6.133, 8.224], [0.041, 9.086, 9.197], [-3.132, 9.493, 9.202], [0.029, 6.463, 9.206], [-3.12, 11.998, 9.212], [-0.018, 3.091, 9.264], [-3.069, 6.07, 9.394], [0.296, 7.882, 11.086], [-3.535, 10.62, 11.133], [-2.278, 4.236, 11.347], [-4.043, 8.122, 11.374], [-0.418, 0.765, 11.384], [0.259, 5.442, 11.404], [-2.059, 6.732, 11.436], [-0.058, 3.102, 11.433], [-4.311, 5.631, 11.479], [-1.626, 9.236, 11.552], [1.463, 6.186, 13.426], [-1.01, 4.889, 13.386], [-5.32, 7.462, 13.396], [-3.468, 3.762, 13.503], [-2.846, 8.6, 13.531], [-0.696, 7.389, 13.408], [-2.547, 11.122, 13.43], [-1.356, 2.473, 13.41], [1.197, 3.732, 13.42], [-3.16, 6.184, 13.508], [-4.4, 5.562, 15.54], [-1.62, 9.259, 15.524], [-0.083, 3.113, 15.473], [-0.385, 0.651, 15.485], [-1.929, 6.808, 15.524], [-2.233, 4.332, 15.52], [-3.768, 10.494, 15.489], [-4.093, 8.031, 15.533], [0.534, 8.017, 15.481], [0.223, 5.564, 15.474], [-5.305, 7.412, 17.567], [-2.544, 11.112, 17.591], [-1.02, 4.968, 17.533], [-1.308, 2.493, 17.541], [-2.86, 8.664, 17.606], [-3.167, 6.181, 17.594], [1.462, 6.194, 17.526], [1.147, 3.731, 17.559], [-3.473, 3.696, 17.581], [-0.703, 7.412, 17.578], [-0.055, 3.078, 19.613], [-0.381, 0.647, 19.594], [-1.934, 6.762, 19.66], [-2.242, 4.329, 19.601], [-3.771, 10.518, 19.644], [-4.063, 8.025, 19.672], [0.518, 8.058, 19.614], [0.227, 5.567, 19.578], [-4.395, 5.567, 19.7], [-1.64, 9.26, 19.678]]}}, {"contact_face": "(100)", "contact_strains_percent": [1.4, 1.4], "area_angstrom2": 75.8, "formula": "C80Al36Ni41Si88", "electron_barrier_eV": 0.66, "hole_barrier_eV": 1.56, "interface_energy_J_per_m2": 2.38, "k_mesh": [4, 4, 1], "largest_force_eV_per_angstrom": 0.088, "relaxation_settled": true, "thickest_mixed_layer_angstrom": 0.0, "contact_atoms": 77, "contact_atoms_over_3.6_angstrom_from_the_semiconductors": 46, "structure_from_the_learned_potential": {"lattice_angstrom": [[6.157, 6.157, 0.0], [-6.157, 6.157, 0.0], [-0.808, -3.094, 36.139]], "species": ["Ni", "Ni", "Ni", "Ni", "Ni", "Ni", "Ni", "Ni", "Ni", "Al", "Al", "Al", "Al", "Al", "Al", "Al", "Al", "Al", "Ni", "Ni", "Ni", "Ni", "Ni", "Ni", "Ni", "Si", "Si", "Si", "Si", "Si", "Si", "Si", "Si", "C", "C", "C", "C", "C", "C", "C", "C", "Si", "Si", "Si", "Si", "Si", "Si", "Si", "Si", "C", "C", "C", "C", "C", "C", "C", "C", "Si", "Si", "Si", "Si", "Si", "Si", "Si", "Si", "C", "C", "C", "C", "C", "C", "C", "C", "Si", "Si", "Si", "Si", "Si", "Si", "Si", "Si", "C", "C", "C", "C", "C", "C", "C", "C", "Si", "Si", "Si", "Si", "Si", "Si", "Si", "Si", "C", "C", "C", "C", "C", "C", "C", "C", "Si", "Si", "Si", "Si", "Si", "Si", "Si", "Si", "C", "C", "C", "C", "C", "C", "C", "C", "Si", "Si", "Si", "Si", "Si", "Si", "Si", "Si", "C", "C", "C", "C", "C", "C", "C", "C", "Si", "Si", "Si", "Si", "Si", "Si", "Si", "Si", "C", "C", "C", "C", "C", "C", "C", "C", "Si", "Si", "Si", "Si", "Si", "Si", "Si", "Si", "C", "C", "C", "C", "C", "C", "C", "C", "Si", "Si", "Si", "Si", "Si", "Si", "Si", "Si", "C", "C", "C", "C", "C", "C", "C", "C", "Si", "Si", "Si", "Si", "Si", "Si", "Si", "Si", "Ni", "Ni", "Ni", "Ni", "Ni", "Ni", "Ni", "Al", "Al", "Al", "Al", "Al", "Al", "Al", "Al", "Al", "Ni", "Ni", "Ni", "Ni", "Ni", "Ni", "Ni", "Ni", "Ni", "Al", "Al", "Al", "Al", "Al", "Al", "Al", "Al", "Al", "Ni", "Ni", "Ni", "Ni", "Ni", "Ni", "Ni", "Ni", "Ni", "Al", "Al", "Al", "Al", "Al", "Al", "Al", "Al", "Al"], "cartesian_positions_angstrom": [[0.953, 9.242, -14.786], [-1.099, 3.085, -14.786], [5.051, 5.096, -14.729], [-1.106, 7.231, -14.729], [2.976, 7.218, -14.719], [-3.182, 5.109, -14.718], [0.929, 5.104, -14.708], [0.929, 1.065, -14.709], [2.989, 3.085, -14.675], [5.01, 7.289, -13.373], [-1.147, 5.039, -13.373], [0.99, 7.333, -13.272], [0.99, 11.15, -13.27], [3.021, 9.242, -13.212], [2.946, 5.037, -13.194], [-3.21, 7.292, -13.192], [-1.122, 9.243, -13.188], [0.906, 3.086, -13.104], [-1.045, 7.083, -12.14], [5.111, 5.248, -12.14], [0.77, 5.239, -12.051], [0.771, 0.933, -12.054], [-3.101, 5.184, -12.044], [3.056, 7.145, -12.044], [-0.131, 9.244, -10.936], [4.708, 7.581, -10.521], [-1.447, 4.742, -10.521], [-4.6, 4.716, -10.47], [1.552, 7.603, -10.472], [-4.332, 7.708, -10.244], [1.824, 4.615, -10.243], [-1.907, 7.685, -10.224], [4.248, 4.637, -10.225], [-1.482, 3.084, -9.458], [1.488, 9.239, -9.402], [4.621, 6.188, -9.214], [-1.536, 6.136, -9.214], [-4.624, 6.134, -9.21], [1.533, 6.189, -9.208], [1.554, 3.083, -9.196], [-1.556, 9.24, -9.19], [-3.059, 3.082, -8.308], [-0.015, 3.082, -8.219], [0.007, 9.24, -8.169], [6.154, 6.159, -8.158], [-0.003, 6.163, -8.157], [-3.078, 6.121, -8.143], [3.079, 6.201, -8.142], [3.069, 3.083, -8.095], [-3.077, 4.569, -7.109], [3.081, 7.753, -7.109], [-0.012, 1.555, -7.091], [-0.012, 4.609, -7.09], [0.008, 10.771, -7.076], [0.007, 7.708, -7.076], [-3.079, 7.678, -7.055], [3.078, 4.645, -7.055], [-1.542, 1.56, -5.999], [-1.542, 4.601, -6.0], [1.548, 10.76, -5.997], [1.547, 7.715, -5.997], [1.528, 1.539, -5.987], [1.528, 4.622, -5.987], [-1.535, 10.781, -5.981], [-1.535, 7.694, -5.981], [-1.54, 3.08, -4.894], [-1.54, 6.148, -4.904], [-4.618, 6.15, -4.906], [1.537, 3.08, -4.898], [1.539, 6.168, -4.906], [1.54, 9.237, -4.894], [-1.539, 9.237, -4.896], [4.617, 6.17, -4.904], [0.0, 0.0, -3.81], [0.0, 3.079, -3.81], [-3.079, 3.079, -3.81], [-3.079, 6.157, -3.81], [3.079, 3.079, -3.81], [3.079, 6.157, -3.81], [0.0, 6.157, -3.81], [0.0, 9.236, -3.81], [0.0, 1.539, -2.721], [0.0, 4.618, -2.721], [-3.079, 4.618, -2.721], [-3.079, 7.696, -2.721], [3.079, 4.618, -2.721], [3.079, 7.696, -2.721], [0.0, 7.696, -2.721], [0.0, 10.775, -2.721], [1.539, 10.775, -1.633], [1.539, 1.539, -1.633], [4.618, 7.696, -1.633], [-1.539, 4.618, -1.633], [-1.539, 7.696, -1.633], [4.618, 4.618, -1.633], [1.539, 4.618, -1.633], [1.539, 7.696, -1.633], [-4.618, 6.157, -0.544], [1.539, 3.079, -0.544], [-1.539, 3.079, -0.544], [-1.539, 6.157, -0.544], [-1.539, 9.236, -0.544], [4.618, 6.157, -0.544], [1.539, 6.157, -0.544], [1.539, 9.236, -0.544], [-3.079, 3.079, 0.544], [-3.079, 6.157, 0.544], [0.0, 0.0, 0.544], [0.0, 3.079, 0.544], [0.0, 6.157, 0.544], [0.0, 9.236, 0.544], [3.079, 3.079, 0.544], [3.079, 6.157, 0.544], [-3.079, 4.618, 1.633], [-3.079, 7.696, 1.633], [0.0, 1.539, 1.633], [0.0, 4.618, 1.633], [0.0, 7.696, 1.633], [0.0, 10.775, 1.633], [3.079, 4.618, 1.633], [3.079, 7.696, 1.633], [4.618, 7.696, 2.721], [-1.539, 4.618, 2.721], [-4.618, 4.618, 2.721], [1.539, 1.539, 2.721], [1.539, 4.618, 2.721], [1.539, 7.696, 2.721], [-1.539, 7.696, 2.721], [4.618, 4.618, 2.721], [-1.539, 3.079, 3.81], [-1.539, 6.157, 3.81], [-4.618, 6.157, 3.81], [1.539, 3.079, 3.81], [1.539, 6.157, 3.81], [1.539, 9.236, 3.81], [-1.539, 9.236, 3.81], [4.618, 6.157, 3.81], [0.001, -0.002, 4.895], [0.0, 3.076, 4.897], [-3.078, 3.077, 4.903], [-3.08, 6.155, 4.904], [3.079, 3.076, 4.903], [3.08, 6.154, 4.902], [0.0, 6.156, 4.9], [0.0, 9.236, 4.897], [0.0, 10.775, 5.983], [0.0, 7.698, 5.987], [0.0, 4.613, 5.986], [3.089, 7.693, 5.994], [-0.001, 1.534, 5.981], [-3.088, 4.616, 5.997], [-3.089, 7.694, 5.996], [3.088, 4.616, 5.995], [1.545, 7.703, 7.073], [-1.541, 4.603, 7.075], [1.544, 4.603, 7.074], [-1.522, 10.782, 7.088], [-1.543, 7.704, 7.074], [1.52, 1.527, 7.09], [1.522, 10.78, 7.09], [4.635, 7.682, 7.088], [-1.562, 6.153, 8.141], [1.571, 6.153, 8.14], [-1.531, 9.25, 8.17], [1.53, 3.062, 8.175], [1.53, 9.244, 8.174], [-1.53, 3.056, 8.17], [-4.674, 6.153, 8.203], [4.669, 6.154, 8.21], [0.009, 6.151, 9.17], [-3.117, 6.151, 9.234], [3.083, 9.229, 9.245], [3.116, 6.151, 9.243], [3.082, 3.074, 9.245], [-0.003, 9.256, 9.282], [-0.004, 3.048, 9.284], [0.001, 12.308, 9.416], [0.001, 7.686, 10.254], [0.001, 4.618, 10.256], [-3.096, 4.608, 10.299], [-3.095, 7.694, 10.298], [3.098, 7.688, 10.32], [3.098, 4.613, 10.319], [0.001, 1.595, 10.536], [0.002, 10.707, 10.536], [1.509, 7.55, 11.31], [-1.515, 7.363, 11.313], [1.508, 4.755, 11.31], [-1.515, 4.938, 11.318], [-4.496, 7.766, 11.582], [-4.497, 4.534, 11.583], [-1.636, 1.64, 11.614], [4.52, 4.506, 11.611], [0.778, 6.152, 12.954], [-4.005, 6.15, 13.108], [4.169, 6.148, 13.144], [-2.11, 8.419, 13.126], [-2.108, 3.874, 13.126], [2.203, 8.311, 13.217], [2.204, 3.989, 13.217], [-1.812, 6.149, 14.156], [0.063, 4.058, 14.242], [0.063, 8.24, 14.245], [-6.052, 6.148, 14.3], [-4.107, 8.147, 14.429], [-4.106, 4.151, 14.429], [-1.842, 10.308, 14.46], [-1.841, 1.988, 14.46], [2.293, 6.148, 14.583], [0.12, 6.149, 15.727], [-3.979, 6.149, 15.8], [-1.92, 8.199, 15.796], [-1.919, 4.096, 15.796], [2.134, 8.257, 15.853], [2.132, 4.039, 15.854], [4.334, 6.149, 15.879], [0.117, 2.053, 15.876], [0.117, 10.245, 15.876], [-3.969, 4.113, 17.239], [-1.941, 2.062, 17.24], [-5.987, 6.149, 17.24], [0.11, 8.185, 17.203], [2.179, 6.149, 17.235], [-1.941, 10.235, 17.239], [-1.918, 6.148, 17.169], [0.11, 4.112, 17.204], [-3.97, 8.184, 17.24], [2.164, 8.208, 18.625], [4.252, 6.148, 18.602], [0.133, 10.249, 18.646], [0.122, 6.148, 18.6], [2.164, 4.088, 18.626], [-1.926, 8.179, 18.625], [-1.926, 4.118, 18.625], [0.133, 2.047, 18.646], [-3.955, 6.148, 18.625], [-3.976, 4.096, 20.051], [-1.929, 2.061, 20.01], [-6.008, 6.148, 20.041], [0.122, 8.21, 20.024], [2.19, 6.149, 20.01], [-1.929, 10.235, 20.009], [-1.926, 6.148, 20.029], [0.122, 4.086, 20.024], [-3.976, 8.2, 20.051]]}, "structure_relaxed_in_r2scan": {"lattice_angstrom": [[6.157, 6.157, 0.0], [-6.157, 6.157, 0.0], [-0.823, -3.092, 36.059]], "species": ["Ni", "Ni", "Ni", "Ni", "Ni", "Ni", "Ni", "Ni", "Ni", "Al", "Al", "Al", "Al", "Al", "Al", "Al", "Al", "Al", "Ni", "Ni", "Ni", "Ni", "Ni", "Ni", "Ni", "Si", "Si", "Si", "Si", "Si", "Si", "Si", "Si", "C", "C", "C", "C", "C", "C", "C", "C", "Si", "Si", "Si", "Si", "Si", "Si", "Si", "Si", "C", "C", "C", "C", "C", "C", "C", "C", "Si", "Si", "Si", "Si", "Si", "Si", "Si", "Si", "C", "C", "C", "C", "C", "C", "C", "C", "Si", "Si", "Si", "Si", "Si", "Si", "Si", "Si", "C", "C", "C", "C", "C", "C", "C", "C", "Si", "Si", "Si", "Si", "Si", "Si", "Si", "Si", "C", "C", "C", "C", "C", "C", "C", "C", "Si", "Si", "Si", "Si", "Si", "Si", "Si", "Si", "C", "C", "C", "C", "C", "C", "C", "C", "Si", "Si", "Si", "Si", "Si", "Si", "Si", "Si", "C", "C", "C", "C", "C", "C", "C", "C", "Si", "Si", "Si", "Si", "Si", "Si", "Si", "Si", "C", "C", "C", "C", "C", "C", "C", "C", "Si", "Si", "Si", "Si", "Si", "Si", "Si", "Si", "C", "C", "C", "C", "C", "C", "C", "C", "Si", "Si", "Si", "Si", "Si", "Si", "Si", "Si", "C", "C", "C", "C", "C", "C", "C", "C", "Si", "Si", "Si", "Si", "Si", "Si", "Si", "Si", "Ni", "Ni", "Ni", "Ni", "Ni", "Ni", "Ni", "Al", "Al", "Al", "Al", "Al", "Al", "Al", "Al", "Al", "Ni", "Ni", "Ni", "Ni", "Ni", "Ni", "Ni", "Ni", "Ni", "Al", "Al", "Al", "Al", "Al", "Al", "Al", "Al", "Al", "Ni", "Ni", "Ni", "Ni", "Ni", "Ni", "Ni", "Ni", "Ni", "Al", "Al", "Al", "Al", "Al", "Al", "Al", "Al", "Al"], "cartesian_positions_angstrom": [[0.951, 9.241, -14.738], [-1.07, 3.084, -14.756], [5.077, 5.114, -14.693], [-1.08, 7.211, -14.693], [2.971, 7.207, -14.682], [-3.186, 5.117, -14.682], [0.931, 5.127, -14.679], [0.931, 1.039, -14.679], [2.996, 3.083, -14.625], [5.009, 7.305, -13.348], [-1.148, 5.02, -13.348], [0.997, 7.337, -13.226], [0.996, 11.142, -13.225], [3.024, 9.24, -13.209], [2.956, 5.046, -13.168], [-3.201, 7.278, -13.167], [-1.123, 9.241, -13.165], [0.94, 3.083, -13.098], [-1.035, 7.052, -12.104], [5.122, 5.272, -12.103], [0.755, 5.231, -12.025], [0.756, 0.935, -12.027], [-3.091, 5.173, -12.032], [3.066, 7.15, -12.033], [-0.134, 9.24, -10.93], [4.697, 7.58, -10.501], [-1.459, 4.738, -10.501], [-4.59, 4.71, -10.454], [1.568, 7.608, -10.454], [-4.326, 7.718, -10.229], [1.831, 4.599, -10.229], [-1.924, 7.691, -10.209], [4.234, 4.627, -10.21], [-1.484, 3.081, -9.454], [1.505, 9.237, -9.398], [4.617, 6.184, -9.213], [-1.541, 6.133, -9.213], [-4.628, 6.13, -9.214], [1.529, 6.187, -9.214], [1.547, 3.08, -9.182], [-1.551, 9.237, -9.177], [-3.052, 3.08, -8.3], [-0.016, 3.08, -8.213], [0.01, 9.237, -8.166], [6.151, 6.154, -8.161], [-0.006, 6.162, -8.161], [-3.082, 6.114, -8.141], [3.075, 6.202, -8.141], [3.066, 3.08, -8.093], [-3.077, 4.569, -7.102], [3.08, 7.747, -7.103], [-0.012, 1.549, -7.09], [-0.012, 4.61, -7.09], [0.008, 10.769, -7.077], [0.008, 7.704, -7.077], [-3.08, 7.674, -7.056], [3.077, 4.642, -7.056], [-1.539, 1.556, -5.998], [-1.539, 4.602, -5.998], [1.544, 10.758, -5.994], [1.544, 7.714, -5.994], [1.527, 1.538, -5.989], [1.527, 4.62, -5.988], [-1.535, 10.78, -5.983], [-1.534, 7.692, -5.982], [-1.539, 3.078, -4.895], [-1.54, 6.148, -4.905], [-4.618, 6.15, -4.907], [1.538, 3.079, -4.899], [1.539, 6.165, -4.907], [1.539, 9.236, -4.893], [-1.539, 9.236, -4.899], [4.617, 6.166, -4.904], [0.0, 0.0, -3.81], [0.0, 3.079, -3.81], [-3.079, 3.079, -3.81], [-3.079, 6.157, -3.81], [3.079, 3.079, -3.81], [3.079, 6.157, -3.81], [0.0, 6.157, -3.81], [0.0, 9.236, -3.81], [0.0, 1.539, -2.721], [0.0, 4.618, -2.721], [-3.079, 4.618, -2.721], [-3.079, 7.696, -2.721], [3.079, 4.618, -2.721], [3.079, 7.696, -2.721], [0.0, 7.696, -2.721], [0.0, 10.775, -2.721], [1.539, 10.775, -1.633], [1.539, 1.539, -1.633], [4.618, 7.696, -1.633], [-1.539, 4.618, -1.633], [-1.539, 7.696, -1.633], [4.618, 4.618, -1.633], [1.539, 4.618, -1.633], [1.539, 7.696, -1.633], [-4.618, 6.157, -0.544], [1.539, 3.079, -0.544], [-1.539, 3.079, -0.544], [-1.539, 6.157, -0.544], [-1.539, 9.236, -0.544], [4.618, 6.157, -0.544], [1.539, 6.157, -0.544], [1.539, 9.236, -0.544], [-3.079, 3.079, 0.544], [-3.079, 6.157, 0.544], [0.0, 0.0, 0.544], [0.0, 3.079, 0.544], [0.0, 6.157, 0.544], [0.0, 9.236, 0.544], [3.079, 3.079, 0.544], [3.079, 6.157, 0.544], [-3.079, 4.618, 1.633], [-3.079, 7.696, 1.633], [0.0, 1.539, 1.633], [0.0, 4.618, 1.633], [0.0, 7.696, 1.633], [0.0, 10.775, 1.633], [3.079, 4.618, 1.633], [3.079, 7.696, 1.633], [4.618, 7.696, 2.721], [-1.539, 4.618, 2.721], [-4.618, 4.618, 2.721], [1.539, 1.539, 2.721], [1.539, 4.618, 2.721], [1.539, 7.696, 2.721], [-1.539, 7.696, 2.721], [4.618, 4.618, 2.721], [-1.539, 3.079, 3.81], [-1.539, 6.157, 3.81], [-4.618, 6.157, 3.81], [1.539, 3.079, 3.81], [1.539, 6.157, 3.81], [1.539, 9.236, 3.81], [-1.539, 9.236, 3.81], [4.618, 6.157, 3.81], [0.0, -0.001, 4.898], [0.0, 3.076, 4.899], [-3.078, 3.079, 4.903], [-3.079, 6.156, 4.904], [3.079, 3.077, 4.903], [3.08, 6.156, 4.903], [0.0, 6.156, 4.9], [0.0, 9.237, 4.899], [0.002, 10.775, 5.987], [0.002, 7.697, 5.99], [0.002, 4.615, 5.99], [3.09, 7.696, 5.995], [0.002, 1.536, 5.986], [-3.085, 4.618, 6.0], [-3.085, 7.694, 5.998], [3.09, 4.616, 5.996], [1.546, 7.704, 7.074], [-1.54, 4.606, 7.079], [1.546, 4.606, 7.075], [-1.522, 10.781, 7.09], [-1.54, 7.703, 7.079], [1.525, 1.532, 7.09], [1.525, 10.778, 7.091], [4.635, 7.687, 7.088], [-1.554, 6.155, 8.15], [1.572, 6.155, 8.14], [-1.53, 9.25, 8.175], [1.534, 3.064, 8.174], [1.534, 9.244, 8.175], [-1.529, 3.059, 8.175], [-4.668, 6.155, 8.2], [4.664, 6.156, 8.205], [0.017, 6.155, 9.176], [-3.117, 6.154, 9.235], [3.083, 9.229, 9.25], [3.118, 6.154, 9.245], [3.082, 3.079, 9.25], [0.001, 9.257, 9.282], [0.001, 3.052, 9.284], [-0.002, 12.308, 9.406], [0.01, 7.69, 10.254], [0.009, 4.62, 10.253], [-3.094, 4.61, 10.302], [-3.096, 7.698, 10.302], [3.096, 7.688, 10.329], [3.095, 4.62, 10.328], [0.001, 1.589, 10.533], [0.001, 10.714, 10.536], [1.502, 7.566, 11.328], [-1.506, 7.36, 11.305], [1.502, 4.739, 11.327], [-1.505, 4.947, 11.306], [-4.503, 7.744, 11.566], [-4.503, 4.568, 11.564], [-1.63, 1.629, 11.606], [4.526, 4.522, 11.604], [0.71, 6.15, 12.981], [-4.008, 6.152, 13.108], [4.193, 6.151, 13.147], [-2.11, 8.43, 13.113], [-2.108, 3.867, 13.109], [2.2, 8.293, 13.244], [2.198, 4.003, 13.24], [-1.84, 6.149, 14.19], [0.052, 4.073, 14.263], [0.052, 8.226, 14.263], [-6.045, 6.15, 14.323], [-4.115, 8.148, 14.406], [-4.114, 4.152, 14.403], [-1.841, 10.313, 14.449], [-1.841, 1.986, 14.451], [2.296, 6.148, 14.566], [0.128, 6.149, 15.694], [-3.98, 6.149, 15.786], [-1.951, 8.213, 15.787], [-1.951, 4.085, 15.787], [2.138, 8.262, 15.847], [2.138, 4.036, 15.846], [4.334, 6.149, 15.871], [0.114, 2.055, 15.862], [0.115, 10.243, 15.861], [-3.972, 4.114, 17.218], [-1.951, 2.06, 17.218], [-5.988, 6.149, 17.219], [0.102, 8.18, 17.17], [2.181, 6.149, 17.216], [-1.951, 10.238, 17.218], [-1.922, 6.149, 17.131], [0.102, 4.118, 17.17], [-3.972, 8.184, 17.218], [2.143, 8.204, 18.604], [4.266, 6.149, 18.585], [0.125, 10.249, 18.611], [0.108, 6.149, 18.569], [2.143, 4.093, 18.604], [-1.922, 8.167, 18.596], [-1.922, 4.131, 18.596], [0.125, 2.049, 18.612], [-3.959, 6.149, 18.597], [-3.978, 4.097, 20.026], [-1.943, 2.064, 19.977], [-6.002, 6.148, 20.017], [0.117, 8.206, 19.995], [2.187, 6.149, 19.981], [-1.943, 10.234, 19.977], [-1.938, 6.149, 20.009], [0.117, 4.091, 19.995], [-3.978, 8.2, 20.026]]}}, {"contact_face": "(100)", "contact_strains_percent": [-3.8, -3.8], "area_angstrom2": 37.9, "formula": "C36Al20Ni25Si41", "electron_barrier_eV": 0.67, "hole_barrier_eV": 1.55, "interface_energy_J_per_m2": 2.41, "k_mesh": [4, 4, 1], "largest_force_eV_per_angstrom": 0.052, "relaxation_settled": true, "thickest_mixed_layer_angstrom": 0.0, "contact_atoms": 45, "contact_atoms_over_3.6_angstrom_from_the_semiconductors": 29, "structure_from_the_learned_potential": {"lattice_angstrom": [[6.157, 0.0, 0.0], [0.0, 6.157, 0.0], [0.895, 2.928, 35.706]], "species": ["Ni", "Ni", "Ni", "Ni", "Ni", "Al", "Al", "Al", "Al", "Al", "Ni", "Ni", "Ni", "Ni", "Ni", "Si", "Si", "Si", "Si", "Si", "C", "C", "C", "C", "Si", "Si", "Si", "Si", "C", "C", "C", "C", "Si", "Si", "Si", "Si", "C", "C", "C", "C", "Si", "Si", "Si", "Si", "C", "C", "C", "C", "Si", "Si", "Si", "Si", "C", "C", "C", "C", "Si", "Si", "Si", "Si", "C", "C", "C", "C", "Si", "Si", "Si", "Si", "C", "C", "C", "C", "Si", "Si", "Si", "Si", "C", "C", "C", "C", "Si", "Si", "Si", "Si", "C", "C", "C", "C", "Si", "Si", "Si", "Si", "Ni", "Ni", "Ni", "Ni", "Ni", "Al", "Al", "Al", "Al", "Al", "Ni", "Ni", "Ni", "Ni", "Ni", "Al", "Al", "Al", "Al", "Al", "Ni", "Ni", "Ni", "Ni", "Ni", "Al", "Al", "Al", "Al", "Al"], "cartesian_positions_angstrom": [[2.172, 0.189, -15.572], [4.568, 1.47, -15.59], [0.8, 2.743, -15.566], [3.395, 3.968, -15.472], [5.705, 5.11, -15.462], [0.298, 0.838, -14.25], [2.686, 2.095, -14.178], [1.473, 4.526, -14.04], [3.988, 5.916, -13.732], [5.089, 3.178, -13.662], [1.806, 0.209, -12.544], [1.12, 2.666, -12.497], [3.185, 4.242, -12.192], [5.955, 4.934, -12.188], [3.512, 1.767, -12.038], [5.785, 1.078, -11.892], [1.537, 4.633, -10.556], [1.798, 1.57, -10.422], [4.587, 4.61, -10.412], [4.438, 1.537, -10.097], [1.546, 6.152, -9.331], [1.55, 3.117, -9.322], [4.638, 3.132, -9.2], [4.582, 6.092, -9.189], [0.02, 6.146, -8.199], [0.039, 3.096, -8.183], [3.058, 3.114, -8.165], [3.037, 6.132, -8.154], [0.012, 1.539, -7.105], [3.062, 1.546, -7.094], [0.023, 4.624, -7.08], [3.06, 4.619, -7.05], [4.619, 1.542, -6.011], [4.625, 4.621, -5.996], [1.535, 1.541, -5.99], [1.534, 4.618, -5.968], [1.538, 0.004, -4.893], [1.536, 3.076, -4.892], [4.619, 0.005, -4.908], [4.62, 3.078, -4.908], [3.079, 3.079, -3.81], [3.079, 0.0, -3.81], [6.157, 3.079, -3.81], [6.157, 0.0, -3.81], [3.079, 4.618, -2.721], [3.079, 1.539, -2.721], [6.157, 4.618, -2.721], [6.157, 1.539, -2.721], [4.618, 1.539, -1.633], [4.618, 4.618, -1.633], [1.539, 1.539, -1.633], [1.539, 4.618, -1.633], [4.618, 3.079, -0.544], [4.618, 0.0, -0.544], [1.539, 3.079, -0.544], [1.539, 0.0, -0.544], [0.0, 0.0, 0.544], [0.0, 3.079, 0.544], [3.079, 0.0, 0.544], [3.079, 3.079, 0.544], [0.0, 1.539, 1.633], [0.0, 4.618, 1.633], [3.079, 1.539, 1.633], [3.079, 4.618, 1.633], [1.539, 4.618, 2.721], [1.539, 1.539, 2.721], [4.618, 4.618, 2.721], [4.618, 1.539, 2.721], [1.539, 0.0, 3.81], [1.539, 3.079, 3.81], [4.618, 0.0, 3.81], [4.618, 3.079, 3.81], [3.078, 3.08, 4.909], [3.078, -0.002, 4.902], [6.158, 3.08, 4.899], [6.158, -0.008, 4.894], [6.156, 1.531, 5.969], [0.004, 4.619, 5.995], [3.073, 1.532, 5.998], [3.081, 4.625, 6.005], [4.635, 1.517, 7.066], [1.517, 1.535, 7.075], [4.626, 4.618, 7.094], [1.539, 4.632, 7.097], [4.639, 3.062, 8.14], [1.527, 3.087, 8.15], [4.641, 6.143, 8.188], [1.497, 0.003, 8.198], [3.094, 2.754, 9.177], [3.073, 0.287, 9.199], [6.157, 3.087, 9.254], [6.143, 0.048, 9.437], [5.588, 4.447, 10.998], [0.422, 1.818, 11.045], [1.831, 5.62, 11.09], [4.151, 0.732, 11.158], [3.012, 3.19, 11.306], [1.128, 3.774, 12.572], [3.641, 5.038, 12.596], [4.864, 2.562, 12.595], [2.334, 1.304, 12.604], [6.072, 0.07, 12.617], [2.994, 3.176, 14.079], [0.515, 1.933, 14.106], [5.476, 4.395, 14.106], [4.212, 0.698, 14.129], [1.764, 5.621, 14.137], [1.148, 3.78, 15.629], [4.832, 2.556, 15.621], [2.374, 1.324, 15.615], [6.071, 0.081, 15.627], [3.612, 5.001, 15.628], [5.454, 4.394, 17.159], [2.986, 3.158, 17.149], [0.534, 1.932, 17.11], [4.218, 0.701, 17.106], [1.771, 5.631, 17.145], [1.156, 3.756, 18.652], [4.854, 2.536, 18.624], [2.374, 1.316, 18.668], [6.056, 0.096, 18.624], [3.599, 5.032, 18.665]]}, "structure_relaxed_in_r2scan": {"lattice_angstrom": [[6.157, 0.0, 0.0], [0.0, 6.157, 0.0], [0.923, 2.912, 35.738]], "species": ["Ni", "Ni", "Ni", "Ni", "Ni", "Al", "Al", "Al", "Al", "Al", "Ni", "Ni", "Ni", "Ni", "Ni", "Si", "Si", "Si", "Si", "Si", "C", "C", "C", "C", "Si", "Si", "Si", "Si", "C", "C", "C", "C", "Si", "Si", "Si", "Si", "C", "C", "C", "C", "Si", "Si", "Si", "Si", "C", "C", "C", "C", "Si", "Si", "Si", "Si", "C", "C", "C", "C", "Si", "Si", "Si", "Si", "C", "C", "C", "C", "Si", "Si", "Si", "Si", "C", "C", "C", "C", "Si", "Si", "Si", "Si", "C", "C", "C", "C", "Si", "Si", "Si", "Si", "C", "C", "C", "C", "Si", "Si", "Si", "Si", "Ni", "Ni", "Ni", "Ni", "Ni", "Al", "Al", "Al", "Al", "Al", "Ni", "Ni", "Ni", "Ni", "Ni", "Al", "Al", "Al", "Al", "Al", "Ni", "Ni", "Ni", "Ni", "Ni", "Al", "Al", "Al", "Al", "Al"], "cartesian_positions_angstrom": [[2.159, 0.188, -15.542], [4.56, 1.484, -15.612], [0.792, 2.749, -15.574], [3.381, 3.982, -15.456], [5.694, 5.114, -15.473], [0.271, 0.843, -14.253], [2.678, 2.108, -14.167], [1.449, 4.529, -14.032], [3.988, 5.912, -13.748], [5.09, 3.181, -13.677], [1.785, 0.212, -12.532], [1.126, 2.703, -12.447], [3.193, 4.229, -12.211], [5.93, 4.946, -12.198], [3.525, 1.732, -12.047], [5.788, 1.083, -11.907], [1.532, 4.62, -10.554], [1.79, 1.554, -10.411], [4.584, 4.611, -10.407], [4.459, 1.539, -10.108], [1.552, 6.143, -9.334], [1.551, 3.106, -9.325], [4.639, 3.131, -9.214], [4.585, 6.094, -9.203], [0.022, 6.142, -8.201], [0.04, 3.089, -8.185], [3.063, 3.113, -8.168], [3.042, 6.127, -8.157], [0.011, 1.535, -7.107], [3.065, 1.543, -7.098], [0.025, 4.619, -7.084], [3.063, 4.616, -7.054], [4.62, 1.54, -6.01], [4.627, 4.618, -5.997], [1.536, 1.54, -5.994], [1.536, 4.617, -5.971], [1.539, 0.004, -4.896], [1.536, 3.074, -4.895], [4.62, 0.002, -4.909], [4.621, 3.077, -4.909], [3.079, 3.079, -3.81], [3.079, 0.0, -3.81], [6.157, 3.079, -3.81], [6.157, 0.0, -3.81], [3.079, 4.618, -2.721], [3.079, 1.539, -2.721], [6.157, 4.618, -2.721], [6.157, 1.539, -2.721], [4.618, 1.539, -1.633], [4.618, 4.618, -1.633], [1.539, 1.539, -1.633], [1.539, 4.618, -1.633], [4.618, 3.079, -0.544], [4.618, 0.0, -0.544], [1.539, 3.079, -0.544], [1.539, 0.0, -0.544], [0.0, 0.0, 0.544], [0.0, 3.079, 0.544], [3.079, 0.0, 0.544], [3.079, 3.079, 0.544], [0.0, 1.539, 1.633], [0.0, 4.618, 1.633], [3.079, 1.539, 1.633], [3.079, 4.618, 1.633], [1.539, 4.618, 2.721], [1.539, 1.539, 2.721], [4.618, 4.618, 2.721], [4.618, 1.539, 2.721], [1.539, 0.0, 3.81], [1.539, 3.079, 3.81], [4.618, 0.0, 3.81], [4.618, 3.079, 3.81], [3.076, 3.082, 4.91], [3.076, 0.0, 4.902], [6.157, 3.085, 4.9], [6.157, -0.005, 4.894], [6.152, 1.534, 5.968], [-0.001, 4.624, 5.995], [3.067, 1.534, 6.001], [3.076, 4.629, 6.006], [4.63, 1.528, 7.066], [1.504, 1.54, 7.079], [4.619, 4.625, 7.097], [1.534, 4.635, 7.1], [4.633, 3.073, 8.139], [1.511, 3.092, 8.152], [4.633, 6.157, 8.185], [1.481, 0.004, 8.206], [3.077, 2.763, 9.147], [3.068, 0.335, 9.188], [6.142, 3.12, 9.245], [6.125, 0.011, 9.41], [5.619, 4.445, 11.011], [0.417, 1.821, 11.036], [1.856, 5.618, 11.072], [4.197, 0.7, 11.149], [3.037, 3.175, 11.291], [1.151, 3.755, 12.577], [3.664, 5.028, 12.592], [4.884, 2.555, 12.608], [2.353, 1.294, 12.595], [6.098, 0.063, 12.614], [3.009, 3.169, 14.069], [0.531, 1.915, 14.115], [5.499, 4.391, 14.091], [4.229, 0.689, 14.121], [1.788, 5.614, 14.118], [1.161, 3.773, 15.631], [4.852, 2.559, 15.626], [2.385, 1.318, 15.622], [6.087, 0.065, 15.636], [3.632, 4.987, 15.633], [5.475, 4.389, 17.21], [3.0, 3.156, 17.161], [0.542, 1.92, 17.136], [4.223, 0.693, 17.116], [1.788, 5.622, 17.176], [1.176, 3.741, 18.678], [4.86, 2.53, 18.655], [2.393, 1.313, 18.69], [6.066, 0.093, 18.655], [3.613, 5.021, 18.699]]}}], "notes_on_the_results": {"notes": ["the search could add or remove atoms at the chemical potentials given, as if from a reservoir, and the interface energy includes what that gained; had the two crystals been their only source, with pure elements left over, the same cells would give 2.98 J/m², or less if those elements reacted in turn"]}, "run_times": ["structure search with the learned potential PET-MAD, 3 runs (122 to 245 atoms): 373 to 804 s each on 16 vCPUs (AMD EPYC, Intel Xeon).", "r²SCAN relaxation in our DFT code, 3 runs (122 to 245 atoms): 41 to 237 s each on 16 vCPUs (AMD EPYC, Intel Xeon).", "r²SCAN single point in our DFT code (183 atoms): 630 s on 16 vCPUs (AMD EPYC).", "r²SCAN single point in our DFT code, 2 runs (122 to 245 atoms): 77 to 390 s each on 16 vCPUs (Intel Xeon)."]}